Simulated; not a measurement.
{"formula": "Ge2Sb2Se5", "space_group": "P-3m1", "property": "effective masses", "method": {"name": "r²SCAN+rVV10 without spin–orbit coupling or phonons, as the bare bands' conductivity masses, averaged over each edge's carriers at 300 K", "program": "The DFT code and BoltzTraP2 26.3.1", "known_error": "In our tests against HSE06 with spin–orbit coupling, r²SCAN's mean masses were 8% off for the electrons of 12 semiconductors and 13% off for the holes of nine, which were mostly too light."}, "notes": ["A carrier's mass is the harmonic mean over directions.", "The distance to the next band is the least at one k-point, among the states within 0.1 eV of the edge.", "Spin–orbit coupling on its heavy atoms can change the masses markedly.", "The remaining notes are on the crystal's structure and ground state.", "The ground state's two gaps alone don't show whether spin–orbit coupling has inverted the bands."], "caution": "The crystal's structure or ground state is in some doubt; see the notes after the results.", "structure": {"cell": {"a": 3.997, "c": 16.174}, "sites": [["Ge", "2d", "1/3", "2/3", 0.0998], ["Sb", "2c", 0, 0, 0.3156], ["Se", "1a", 0, 0, 0], ["Se", "2d", "1/3", "2/3", 0.4114], ["Se", "2d", "1/3", "2/3", 0.8027]], "relaxed_in": "r²SCAN+rVV10", "starting_structure": "a calculated one, made by putting other elements into a structure from the Materials Project or the Crystallography Open Database and relaxing it with the learned potential PET-OMat"}, "values": {"electron_mass_mₑ": 0.21, "electron_masses_by_direction_mₑ": {"in the ab plane": 0.16, "along c": 0.59}, "electron_density_of_states_mass_mₑ": 0.21, "effective_density_of_conduction_states_at_300_K_per_cm3": 2.4e+18, "conduction_bottom_at": "Γ", "distance_to_the_next_conduction_band_eV": 0.41, "hole_mass_mₑ": 0.21, "hole_masses_by_direction_mₑ": {"in the ab plane": 0.18, "along c": 0.35}, "hole_density_of_states_mass_mₑ": 0.21, "effective_density_of_valence_states_at_300_K_per_cm3": 2.4e+18, "valence_top_at": "Γ", "distance_to_the_next_valence_band_eV": 0.6}, "ground_state": {"method": "r²SCAN+rVV10", "program": "dft", "energy_above_hull_meV_per_atom": 41, "magnetic_order": "none"}, "notes_on_the_results": {"notes": ["The remaining notes are on the crystal's structure and ground state.", "In r²SCAN+rVV10, a gap as narrow as this crystal's is often half the real one, or less."]}, "run_times": {"this_property": ["r²SCAN+rVV10 single point with band energies (9 atoms, 144 k-points, bands at 38 k-points): 10 s on 4 vCPUs (AMD EPYC).", "r²SCAN+rVV10 single point with band energies, 5 runs (9 atoms, 144 k-points): from 8 s (bands at 73 k-points) to 17 s (bands at 320 k-points) on 16 vCPUs (AMD EPYC), summing to 61 s.", "BoltzTraP2, band interpolation and Boltzmann transport (9 atoms, 2 bands, 426 irreducible k-points): 29 s on 4 vCPUs (AMD EPYC).", "Together these used 19 vCPU-minutes."]}}